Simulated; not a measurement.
{"step": "CH3OH* → CH3* + OH*", "covered_by": "F*, 14 in the cell, or 13.6 a nm²", "face": "Ir(111)", "about": "Part of a network of reactions for the thermal atomic layer deposition of Ir on itself. The slab was cut from the crystal at rev-vdW-DF2's lattice (a = 3.859 Å), and is 11.1 Å thick, with its lowest 67% of atoms held. In rev-vdW-DF2's tests of this slab with Cl, CO and an adatom, a finer k-mesh than the energies' moved an energy of adsorption by up to 0.02 eV (1.0%), a wider cell (where the site was the same) by 0.05 eV (2.3%), and more held layers by 0.06 eV (2.9%), where the percentages are of those energies' mean size.", "method": "Plane-wave PAW DFT in our DFT code. rev-vdW-DF2 made the structures and vibrations, from starts that learned potentials proposed, and r²SCAN+rVV10, optB88-vdW and RPBE are single points on those structures. optB88-vdW is close kin to rev-vdW-DF2, so their agreement shows little. RPBE has no dispersion, so it binds large fragments too weakly, to the slab and to each other. A star marks what is adsorbed. Energies are electronic, with no zero-point energy unless they say so. PET-MAD ran with D3 dispersion. The slab is Ir96, with its lowest 64 atoms held, in a cell of 1.03 nm² by 27.5 Å, with a dipole correction. Its k-mesh is 2×2 shifted for structures and 3×3 shifted for energies, which are extrapolated from a Gaussian smearing of 0.2 eV. Each energy had a search for lower electronic states. rev-vdW-DF2's also tested for a magnet, and the other methods have spin only where it found one. In a bond or a structure the slab's atoms are marked (s) and the layer's (l), and z is from the slab's highest atom under the layer alone. Atoms count as bonded within 1.22 times the sum of their covalent radii plus 0.1 Å, and hollows of different stacking aren't told apart. Wavenumbers are with the slab held still, so by the reduced mass the stretch of a bond to one of its atoms is too low, by up to about half where that atom is much the lighter. The layer is held still too, so the stretch of a heavy atom's bond to one of its light atoms can be several times too low. The layer's copies are spectators, and whatever the equation names is added to them. Every structure has that same count, which stay whole on the slab but are arranged anew, and its energy is taken against the layer alone, as its own search arranged it, which needn't be the lowest way. What is added can squeeze the spectators into the rest of a small cell, which can cost more than on a wide face at this coverage. Only a metal atom that is added, bare or in a complex, may bond to spectators, and not if one of its ligands is their like. Any other bond to one counts as another species, and so as another step. Whether such a layer would form, or last at a process's temperature, isn't tested here. Each reactant and product is at its lowest found, in a cell of its own with the whole layer.", "the_layer_alone_in_rev-vdW-DF2": {"copies_by_their_bonds": {"F to 1 Ir": 14}}, "search": "The learned potential PET-MAD began 18 scans and 40 guesses with the bonds half made, tried tops in 112 further arrangements of the spectators, and refined the lowest. DFT tried 1 of its lowest paths, and a lower one may exist. Moves between sites, of the spectators too, are taken to be faster than the step.", "known_errors": ["Against 15 barriers of small molecules on Ru, Rh, Ir and NiAl, derived from measurements (three are those of functionals that match molecular beams, one of them RPBE), the mean absolute error was 0.41 eV (46% of the mean size) in rev-vdW-DF2, 0.50 (55%) in r²SCAN+rVV10, 0.35 (39%) in optB88-vdW and 0.16 (18%) in RPBE. On average rev-vdW-DF2 put the 7 from the gas 0.56 eV (77%) too low, the 5 splittings on the surface 0.29 eV (31%) too low and the 3 recombinations 0.28 eV (22%) too high. In rev-vdW-DF2, 29 differences between them of over 0.2 eV (0.87 on average) were 58% off, and 86% had the right sign. So rev-vdW-DF2 missed our pass mark (0.2 eV and 25%, with differences under 50% off and 85% right in sign). RPBE met it. Trends between faces are barely tested. No measured case had a halogen, a precursor or a large ligand, or was on Mo or a silicide.", "That check is of clean faces. Among spectators only two values were checked, water's binding among O on Ru and CO's barrier to burning among O on Rh (with 0.44 of a layer, against the measured 0.5), and the mean absolute error was 0.18 eV (20% of the mean size) in rev-vdW-DF2, 0.33 (37%) in r²SCAN+rVV10, 0.18 (21%) in optB88-vdW and 0.27 (30%) in RPBE. These are too few for a pass.", "A lower arrangement may exist. A fragment that is no step's reactant has seldom had such a start.", "Of 161 random states and tops on covered faces, a search twice as long from another seed found one lower by over 0.1 eV for 29 (18%), by 1.12 eV at most, and only a higher one for 25. It found one for 1 of the 2 that had none.", "In 14 random cases with no spin in the narrower cells, VASP's r²SCAN+rVV10 gave the saddles' heights over their two ends within 0.008 eV of this program's on average (1.0% of their mean size), and 0.04 eV at worst."], "outcome": "On the lowest proposed path DFT couldn't converge this step's saddle, so the barrier is only an estimate, which may be too high or too low. The top is no stationary point: DFT relaxed it with its reacting coordinates held where PET-MAD's path was highest, and with springs on any other bond within the adsorbate that was about to part. ", "top_above_the_reactants_eV": {"clean": {"rev-vdW-DF2": 2.15, "r²SCAN+rVV10": 2.31, "optB88-vdW": 2.13, "RPBE": 2.28}}, "top_above_the_free_molecule_eV": {"clean": {"rev-vdW-DF2": 1.44, "r²SCAN+rVV10": 1.41, "optB88-vdW": 1.41, "RPBE": 2.24}}, "top_above_the_products_eV": {"clean": {"rev-vdW-DF2": 2.18, "r²SCAN+rVV10": 2.41, "optB88-vdW": 2.16, "RPBE": 2.17}}, "reaction_energy_eV": {"covered": {"rev-vdW-DF2": 0.55, "r²SCAN+rVV10": 0.54, "optB88-vdW": 0.63, "RPBE": 0.9, "range": "0.36 eV, 55% of their mean size (0.09 eV without RPBE)", "signs": "agree"}, "clean": {"rev-vdW-DF2": -0.03, "r²SCAN+rVV10": -0.1, "optB88-vdW": -0.03, "RPBE": 0.11}}, "in_rev-vdW-DF2": {"apart": {"CH3OH*": "O to 1 Ir", "CH3*": "C to 1 Ir", "OH*": "O to 2 Ir"}, "at_the_top": {"bonds_to_the_slab_Å": {"C1–Ir(s)": [2.04], "H2–Ir(s)": [1.76], "O5–Ir(s)": [1.96]}, "own_bonds_Å": {"C1–H2": 1.27, "C1–H3": 1.09, "C1–H4": 1.09, "O5–H6": 1.0}, "bader_charge_e": 0.22, "bader_charges_e": {"C1": -0.1, "H2": 0.14, "H3": 0.19, "H4": 0.18, "O5": -0.81, "H6": 0.61}, "work_function_eV": {"the_layer_alone": 8.56, "with_it": 7.82}, "wavenumbers_cm-1": "345i 238 250 349 401 462 514 605 704 817 1008 1039 1247 1375 1720 3015 3136 3304", "to_the_nearest_spectators_Å": ["H6–F(l) 1.87", "H2–F(l) 1.91", "H3–F(l) 1.97"], "structure_Å": "C1 0.00 0.00 2.15; H2 1.19 0.02 1.71; H3 -0.10 0.95 2.69; H4 -0.04 -0.94 2.70; O5 -2.12 0.00 1.97; H6 -2.45 -0.88 2.32; Ir(s) 0.39 0.02 0.14; Ir(s) -2.28 0.01 0.01; F(l) -3.61 -2.29 1.91; F(l) 3.09 0.01 1.91; F(l) -0.98 2.52 1.89"}}, "doubts": ["The barrier to getting through the layer from the gas has no estimate here, and may be what limits this step."], "run_times": ["a search for a fragment's layers with the learned potential PET-MAD (118 atoms): 2,085 s on 16 vCPUs (AMD EPYC).", "anneals by molecular dynamics, and relaxations with a learned potential, and not DFT (110 atoms): 94 s on one shared H100.", "relaxations with a learned potential, and not DFT (110 atoms): 1 s on one shared H100.", "rev-vdW-DF2 relaxation of a slab in our DFT code, 4 runs (110 atoms): 66 to 93 s each on 16 vCPUs (AMD EPYC).", "rev-vdW-DF2 single point on a slab in our DFT code, with a search for lower electronic states, 3 runs (110 to 116 atoms): 64 to 623 s each on 16 vCPUs (AMD EPYC, Intel Xeon).", "a search for a fragment's poses with the learned potential PET-MAD (102 atoms): 256 s on 16 vCPUs (AMD EPYC).", "a search for a step's saddles with the learned potential PET-MAD, 2 runs (102 to 116 atoms): 2,154 to 2,213 s each on 16 vCPUs (AMD EPYC, Intel Xeon).", "a search for a fragment's poses among spectators with the learned potential PET-MAD (116 atoms): 465 s on 16 vCPUs (AMD EPYC).", "rev-vdW-DF2 search for a saddle and its ends in our DFT code, with the learned potential PET-MAD choosing the steps (116 atoms): 3,566 s on 16 vCPUs (AMD EPYC).", "r²SCAN+rVV10 single point on a slab in our DFT code, with a search for lower electronic states, 2 runs (110 to 116 atoms): 309 to 337 s each on 16 vCPUs (AMD EPYC).", "optB88-vdW single point on a slab in our DFT code, with a search for lower electronic states, 2 runs (110 to 116 atoms): 61 to 246 s each on 16 vCPUs (AMD EPYC, Intel Xeon).", "RPBE single point on a slab in our DFT code, with a search for lower electronic states, 2 runs (110 to 116 atoms): 54 to 164 s each on 16 vCPUs (AMD EPYC, Intel Xeon).", "rev-vdW-DF2 force constants of an adsorbate by finite differences in our DFT code (116 atoms): 1,702 s on 16 vCPUs (Intel Xeon)."]}